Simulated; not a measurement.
{"property": "capture of carriers at a defect's level", "host": "α-quartz SiO₂", "formula": "SiO2", "space_group": "P3_221", "defect": "Ge on a site of Si next to an interstitial O", "symbol": "Ge_Si–O_i", "level": "(-1/-2)", "method": "Every value is calculated by DFT, and not measured, in our plane-wave PAW DFT code. Each is under its method's name: the screened hybrid HSE06; DD-r²SCAN, which is r²SCAN with a share of 1/ε∞ = 0.417 of unscreened exact exchange; the middle-range hybrid HISS; or plain r²SCAN, whose gap is too narrow. The cell has 144 sites, on r²SCAN's lattice, with one mean-value k-point and smooth cutoffs centred on 510 eV (HSE06 and HISS) and 540 eV (DD-r²SCAN and r²SCAN). Each charge's start came from a search of many sites, shapes and spins in r²SCAN and HSE06, on an earlier build. HSE06 relaxed those starts. To find two states that a downhill path joins, one charge's structure is then given the other charge and relaxed. Each method relaxed both states at those spins, and followed each along the line through the minima, with closed shells kept unpolarised. Lower electronic states were searched for at both minima's structures, and not at the other points. The points take a looser SCF tolerance than the default, which moved a test's energy by under 0.2 meV. Where the carrier leaves its orbital on the defect, the difference of the two curves is extended as a straight line. Levels have Kumagai and Oba's correction (Phys. Rev. B 89, 195205), and count from that method's own band edges. The ions beyond the cell are added, as a second vibration that a point charge displaces, to the relaxation energies, Huang–Rhys factors, light, barriers and cross-sections. Cross-sections follow Alkauskas, Yan and Van de Walle (Phys. Rev. B 90, 075202), on each method's anharmonic curves. All take HSE06's electron–phonon coupling with the bands within 26 meV of the edge, uncorrected for the cell's charge, and a point charge's Sommerfeld factor at HSE06's harmonic mean mass. That analysis is by our own code. There is no spin–orbit coupling, dispersion term, vibrational entropy or narrowing of the gap by vibrations.", "lab_check": {"result": "This kind missed most of the marks that were set before it was compared with measurements. Only its levels passed. The figures are HSE06's, mostly for Si, Ge and GaN, and no gate oxide or silicon nitride was checked.", "levels": "Passed in HSE06 and DD-r²SCAN, and missed in the other two. 55 of 57 were found, and missed by 0.13 eV on average (10% of the gap), and by up to 0.67. DD-r²SCAN's missed by 0.13, HISS's by 0.18 and r²SCAN's by 0.28. Differences within a host missed by 0.14 eV, which is 90% of their mean size, though those over 0.2 eV had the right sign in 93% of pairs. The only three in oxides (Ga₂O₃ and ZnO) were all about 0.4 eV too shallow (34 to 71% of their depth). HSE06's gaps of GaN and AlN are 8% too narrow, and the other hybrids' 5 to 16% too wide. Oxides' gaps may be further off.", "relaxation_energies": "Missed. 20 were too large by 0.17 eV on average (53% of the measured mean), as an offset and not a factor, and the other hybrids' were larger still. In GaN about 0.07 eV of that comes from how the measured ones are defined. Changes within a host were good to 28%, and those over 0.1 eV had the right sign in 96% of pairs. Ten phonon energies were 37% too low, largely as they leave out the ions beyond the cell.", "light": "Missed. All 16 energies were too low, by 0.45 eV on average (17%; DD-r²SCAN's missed by 12% and HISS's by 11%) and by up to 1.3 in ZnO, though changes over 0.2 eV within a host all had the right sign. Ten widths in GaN were within 11% on average, but their order was unreliable.", "cross_sections": "Missed badly. 30 of 44 got a value. The 16 that release under three times their relaxation energy were off by a median factor of 10, and by up to 10⁵. The other 14 were off by a median factor of about 6,000, and by up to 10¹⁰ or more, nearly all too low, as were all 7 at attractive centres.", "barriers": "Missed. The cross-sections' own had a value for only 11, which missed by 0.02 eV on average, or as much as their size. Of the 16 classical barriers on the curves, 8 were under 0.1 eV, and the rest were 0.12 to 2.3 eV. So a high barrier or a small cross-section here doesn't show that the real capture is slow."}, "known_error": "A random sample, of 69 levels of 25 defects, was repeated in HSE06 in a cell about twice as large, at one k-point. In gaps over 2 eV the levels moved by 0.3% of the gap on average, the relaxation energies by 1.5% of their mean and the barriers by 5% of theirs. In narrower gaps those were 1.3%, 7% and 27%, the last mostly in a few cases. Cross-sections typically moved under twofold, but at worst by over 10⁵ (in Ge). By the later, fuller set of those repeats, about one in nine distances between the minima, and one in seven Huang–Rhys factors, moved by 10% or more. Searching 26 crossings in all coordinates changed their barriers by about 20% of their mean, and lowered 5 by over 0.1 eV. In a small cell, VASP's HSE06 repeated 172 sums of the two relaxation energies to 0.3% of their mean in the wider gaps, and to 0.5% in the narrower. In one more it ended in another electronic state, and was 55% higher. A barrier that rests on an extended curve is rough. Searching 61 defects again, with three times the random moves, found a lower state at 7 of their 183 stable charges (4%).", "definitions": "Q is the mass-weighted distance along the straight line from the higher charge's minimum (x = 0) to the lower's (x = 1). A charge's relaxation energy is its energy at the other's structure above its own minimum. Its phonon energy is from the cell's curvature along Q about that minimum, and its Huang–Rhys factor counts the phonons in its relaxation. A barrier on the curves is the least classical energy at which the two states meet, with the carrier at its band's edge. Tunnelling or a crossing off the line can make a real activation energy far lower, and a repulsive centre's field adds to it. Marcus's is (released − λ)²/4λ, for the mean relaxation energy λ, where the two are within twofold. A capture is inverted if it releases more than the final charge's relaxation energy. Light's energies are vertical ones, between the level and that band's edge. They're given where they lie in the gap and both charges keep the carrier on the defect, and don't show that it glows. A width is at half height, for a Gaussian. It takes one vibration along the line for all those in the cell, and so is narrower than they would give wherever soft and stiff ones both take part. A cross-section is for direct capture by many phonons alone, into one final structure, and is the coefficient over √(3kT/m), with the density-of-states mass. It leaves out capture through excited or hydrogen-like states, other vibrations, Auger capture and light, so a real one can be far larger. The carrier is taken to be in its band, though many oxides trap holes by themselves. A host's atom between the sites, with an empty site beside it, has sometimes just swung aside by about 1 Å, with its bonds whole. A small v is a vacancy.", "notes_with_values_in_HSE06_unless_they_name_another_method": ["Some of these results are doubtful; see the notes after them."], "band_gap_eV": {"HSE06": 7.82, "DD-r²SCAN": 10.58, "HISS": 8.97, "r²SCAN": 6.61}, "level_above_valence_band_eV": {"HSE06": 4.31, "DD-r²SCAN": 6.06, "HISS": 4.93, "r²SCAN": 3.5}, "distance_between_the_minima_u½Å": {"HSE06": 4.33, "DD-r²SCAN": 3.54, "HISS": 3.76, "r²SCAN": 5.6}, "longest_move_of_an_atom_Å": {"HSE06": 0.35, "DD-r²SCAN": 0.23, "HISS": 0.26, "r²SCAN": 0.52}, "part_of_each_relaxation_energy_from_ions_beyond_the_cell_eV": 0.33, "states": [{"charge": -1, "net_spin_μB": 1, "structure_in_HSE06": "One Ge lies on a 4-fold site of Si, with 5 O at 1.76 to 1.92 Å. One O lies between the sites, with 1 Si at 1.68 Å, 1 Ge at 1.92 Å and 1 O at 2.05 Å. Those two atoms are 1.92 Å apart.", "relaxation_energy_eV": {"HSE06": 1.71, "DD-r²SCAN": 1.86, "HISS": 1.81, "r²SCAN": 1.51}, "phonon_energy_meV": {"HSE06": 26, "DD-r²SCAN": 33, "HISS": 30, "r²SCAN": 20}, "Huang_Rhys_factor": {"HSE06": 55.0, "DD-r²SCAN": 49.0, "HISS": 51.0, "r²SCAN": 61.0}}, {"charge": -2, "net_spin_μB": 0, "structure_in_HSE06": "One O lies between the sites, with 2 Si at 1.57 to 1.75 Å. One Ge lies 0.37 Å from a 4-fold site of Si, with 5 O at 1.78 to 1.86 Å. One O lies between the sites, with 1 Si at 1.66 Å and 1 Ge at 1.84 Å. A 2-fold site of O is empty, 1.10 Å from the O, 3.16 Å from the Ge and 1.40 Å from the O.", "relaxation_energy_eV": {"HSE06": 2.09, "DD-r²SCAN": 2.18, "HISS": 2.16, "r²SCAN": 2.01}, "phonon_energy_meV": {"HSE06": 29, "DD-r²SCAN": 35, "HISS": 33, "r²SCAN": 24}, "Huang_Rhys_factor": {"HSE06": 64.0, "DD-r²SCAN": 55.0, "HISS": 58.0, "r²SCAN": 74.0}}], "electron_capture": {"reaction": "Ge_Si–O_i(-1) + e⁻ → Ge_Si–O_i(-2)", "centre": "repulsive", "energy_released_eV": {"HSE06": 3.51, "DD-r²SCAN": 4.52, "HISS": 4.04, "r²SCAN": 3.11}, "Marcus's_barrier_eV": {"HSE06": 0.34, "DD-r²SCAN": 0.77, "HISS": 0.53, "r²SCAN": 0.26}, "emitted_light_eV": {"HSE06": 1.43, "DD-r²SCAN": 2.34, "HISS": 1.88, "r²SCAN": 1.1}, "its_width_at_0_K_eV": {"HSE06": 0.72, "DD-r²SCAN": 0.79, "HISS": 0.77, "r²SCAN": 0.64}, "absorbed_light_that_frees_the_carrier_eV": {"HSE06": 5.22, "DD-r²SCAN": 6.37, "HISS": 5.85, "r²SCAN": 4.63}, "doubts_on_the_cross_section": "With the coupling at Ge_Si–O_i(-1) instead, HSE06 gives 2.1e-24 cm². A point charge overstates the repulsion of so heavy or weakly screened a carrier.", "direct_multiphonon_cross_section_at_300_K_cm²": {"HSE06": 3.1e-22, "DD-r²SCAN": "under 1e-24", "HISS": 9.6e-24, "r²SCAN": 2.5e-21}, "in_HSE06": {"coupling_eV_per_u½Å": 0.011, "coupling_taken_at": "Ge_Si–O_i(-2)", "Sommerfeld_factor_at_300_K": 3.5e-05, "coefficient_at_300_K_cm³_per_s": 5.2e-15, "cross_section_cm²": {"150 K": 2.7e-24, "450 K": 4.3e-21}, "its_activation_energy_near_300_K_eV": 0.17}}, "hole_capture": {"reaction": "Ge_Si–O_i(-2) + h⁺ → Ge_Si–O_i(-1)", "centre": "attractive", "energy_released_eV": {"HSE06": 4.31, "DD-r²SCAN": 6.06, "HISS": 4.93, "r²SCAN": 3.5}, "barrier_rests_on_an_extended_curve_in": "HSE06, DD-r²SCAN, HISS and r²SCAN", "barrier_on_the_curves_eV": {"HSE06": "1.1 to 2.4, by where the extension begins", "DD-r²SCAN": "over 2.5"}, "Marcus's_barrier_eV": {"HSE06": 0.77, "DD-r²SCAN": 2.02, "HISS": 1.1, "r²SCAN": 0.43}, "emitted_light_eV": {"HSE06": 2.6, "DD-r²SCAN": 4.21, "HISS": 3.12, "r²SCAN": 1.98}, "its_width_at_0_K_eV": {"HSE06": 0.6, "DD-r²SCAN": 0.68, "HISS": 0.66, "r²SCAN": 0.54}, "absorbed_light_that_frees_the_carrier_eV": {"HSE06": 6.4, "DD-r²SCAN": 8.24, "HISS": 7.09, "r²SCAN": 5.51}, "doubts_on_the_cross_section": "An attractive centre often captures much faster through its hydrogen-like states.", "direct_multiphonon_cross_section_at_300_K_cm²": {"DD-r²SCAN": "under 1e-24", "HISS": "under 1e-24", "r²SCAN": 1.6e-20}, "in_HSE06": {"coupling_eV_per_u½Å": 0.006, "coupling_taken_at": "Ge_Si–O_i(-1)", "Sommerfeld_factor_at_300_K": 130.0}}, "agreement_between_methods": {"the_level_lies": {"in the gap's upper half": "HSE06, DD-r²SCAN, HISS and r²SCAN"}, "the_lower_barrier_on_the_curves_is": {"the electron's": "DD-r²SCAN, HISS and r²SCAN"}, "the_electron's_capture_is": {"inverted": "HSE06, DD-r²SCAN, HISS and r²SCAN"}, "the_hole's_capture_is": {"inverted": "HSE06, DD-r²SCAN, HISS and r²SCAN"}, "range_of_λ_among_the_hybrids_as_percent_of_its_mean": 6}, "atoms_in_HSE06": {"orbital_that_takes_the_carrier": "By Löwdin's projections at x = 0.5 and one k-point, which can make like atoms differ, it has 49% on O1 (mostly p) and 44% on O5 (mostly p), and 0% on the half of the atoms that is furthest from the defect.", "bonds_and_near_distances_that_change_most_Å_from_-1_to_-2": ["O1–O5 2.05 → 2.32", "O4–Ge1 1.781 → 1.856", "Ge1–O1 1.917 → 1.845", "O6–Si1 1.676 → 1.747", "Si1–O5 1.824 → 1.767", "O7–Si1 1.647 → 1.692", "O3–Ge1 1.761 → 1.803"], "columns": "atom | place at x = 0, in Å from the defect's middle | move to x = 1, in Å | moments at x = 0 and 1, in μB | Bader charges likewise", "nearest_atoms": ["Ge1 | 0.94 0.15 -0.05 | -0.21 0.00 0.09 | 0.00 0.00 | 2.64 2.61", "O1 | -0.94 -0.15 0.05 | -0.16 0.28 -0.04 | 0.50 0.00 | -1.15 -1.52", "Si1 | -1.43 -0.12 1.65 | 0.07 0.00 -0.01 | 0.01 0.00 | 3.35 3.33", "O2 | 1.06 -0.95 -1.41 | -0.17 -0.07 0.10 | 0.00 0.00 | -1.52 -1.54", "O3 | 0.72 1.75 -0.76 | 0.05 -0.01 -0.06 | 0.00 0.00 | -1.51 -1.53", "O4 | 2.66 0.32 0.42 | -0.09 -0.06 -0.07 | 0.00 0.00 | -1.52 -1.54", "O5 | 0.38 -0.34 1.60 | 0.02 0.09 0.14 | 0.45 0.00 | -1.13 -1.45", "O6 | -2.96 0.35 1.15 | -0.11 -0.29 0.18 | 0.01 0.00 | -1.66 -1.66", "O7 | -1.77 -1.56 2.36 | 0.14 -0.02 0.07 | 0.00 0.00 | -1.67 -1.67"]}, "curves_in_HSE06": {"columns": "x | Q in u½Å | the cell's energy in eV above its own minimum, of Ge_Si–O_i(-1) | of Ge_Si–O_i(-2). Brackets mark a point that the curve leaves out, as one charge's electrons are changing their state there or before it, and a dash one that wasn't obtained.", "points": ["-1.21 | -5.23 | 2.617 | (8.068)", "-0.91 | -3.93 | 1.417 | (6.290)", "-0.61 | -2.64 | 0.616 | 4.544", "-0.31 | -1.34 | 0.151 | 3.000", "0.00 | 0.00 | 0.000 | 1.756", "0.25 | 1.08 | 0.093 | 0.994", "0.50 | 2.16 | 0.362 | 0.447", "0.75 | 3.25 | 0.796 | 0.113", "1.00 | 4.33 | 1.373 | 0.000", "1.28 | 5.54 | (2.098) | 0.147", "1.56 | 6.75 | (2.881) | 0.609", "1.84 | 7.98 | – | 1.409", "2.13 | 9.23 | – | 2.610"]}, "host_crystal": {"primitive_cell_Å": ["4.9192 0.0000 0.0000", "-2.4596 4.2602 0.0000", "0.0000 0.0000 5.4160"], "supercell_matrix": [[-2, 1, 0], [-2, -3, 0], [2, 1, 2]], "nearest_image_Å": 13, "means_over_directions_in_r²SCAN": {"optical_permittivity": 2.4, "static_permittivity": 4.5, "mean_longitudinal_optical_phonon_meV": 124}, "masses_of_one_band_and_valley_in_HSE06": {"electron": {"density_of_states": 0.49, "harmonic_mean": 0.49}, "hole": {"density_of_states": 4.2, "harmonic_mean": 3.0}}}, "notes_on_the_results": {"notes_with_values_in_HSE06_unless_they_name_another_method": ["This Ge_Si–O_i(-1) lies 0.14 eV above the lowest that was found at that charge, and so is metastable. The level between the two charges' lowest states is at 4.45 eV from the valence band's edge.", "In HSE06 the range of the hole's barrier includes an extension from a point at which two orbitals seem to mix, which tends to be too high.", "A level that involves a strongly relaxed state can depend on the cell. "]}, "run_times": ["HSE06 relaxation and search for lower electronic states in our DFT code, 4 runs (145 atoms): 19 to 30 s each on one H100.", "HSE06 in our DFT code: both charges' relaxations, the points of both curves, and the searches for lower electronic states (145 atoms): 245 s on one H100.", "HSE06 relaxation of the perfect supercell, and band edges in the primitive cell, in our DFT code (144 atoms): 15 s on one H200.", "HSE06 electron–phonon couplings with the band edges in our DFT code (145 atoms): 140 s on one H100.", "DD-r²SCAN in our DFT code: both charges' relaxations, the points of both curves, and the searches for lower electronic states (145 atoms): 205 s on one H100.", "DD-r²SCAN relaxation of the perfect supercell, and band edges in the primitive cell, in our DFT code (144 atoms): 14 s on one H200.", "HISS in our DFT code: both charges' relaxations, the points of both curves, and the searches for lower electronic states (145 atoms): 225 s on one H100.", "HISS relaxation of the perfect supercell, and band edges in the primitive cell, in our DFT code (144 atoms): 24 s on one H200.", "r²SCAN in our DFT code: both charges' relaxations, the points of both curves, and the searches for lower electronic states (145 atoms): 519 s on 32 vCPUs (Intel Xeon 6975P-C).", "r²SCAN relaxation of the perfect supercell, and band edges in the primitive cell, in our DFT code (144 atoms): 10 s on 32 vCPUs (AMD EPYC)."]}